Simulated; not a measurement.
{"formula": "Ti3Sn", "space_group": "I4/mmm", "property": "optical response and colour of a metal", "method": {"name": "r²SCAN", "program": "dft", "known_error": "In our tests on 21 metals, its reflectance near 633 nm missed the measured one by 4 percentage points in the median, but by 19 to 28 in copper, TiN and AuAl₂, and in an earlier test by 38 in VN."}, "notes": ["The spectrum is that of independent particles, without local fields or spin–orbit coupling. The free electrons' damping isn't calculated, but taken as 0.1 eV. The transitions between bands are smeared by 0.1 eV, and their lifetimes, which would smooth peaks and dips, are left out.", "A reflectance is a flat surface's at normal incidence, and the colour is that of its mirror reflection in daylight. They and ε are means over polarisations. The film is free-standing and has that mean ε, and the sunlight is AM1.5G. The sphere is far smaller than the wavelength, and a value for a range is a mean over photon energy.", "These are the figures of the magnetic order that is given, and can change much with that order. The plasma energy and colour can be far off if the moments are false. Its magnetic order, with its orbitals, has less symmetry than the structure, and so adds to any difference between polarisations. Domains, or warmth, would average that part out.", "The lowest plasmon is taken as the first energy at which ε₁ rises through zero with an ε₂ under 2, or under 5 if that zero is sharp. The strongest peak of energy loss can lie far higher. Over 8 eV ε₁ often grazes zero, so the plasmon can be many eV wide, and another zero could have counted. Its energy hasn't been tested against measurement.", "The remaining notes are on the crystal's structure and ground state.", "r²SCAN can give a metal moments that are too large, or that the real one lacks, and can choose the wrong order."], "caution": "The crystal's structure or ground state is in some doubt; see the notes after the results.", "structure": {"cell": {"a": 4.055, "c": 8.842}, "sites": [["Ti", "2a", 0, 0, 0], ["Ti", "4d", 0, 0.5, 0.25], ["Sn", "2b", 0, 0, 0.5]], "relaxed_in": "r²SCAN", "starting_structure": "a calculated one from the Open Quantum Materials Database"}, "values": {"unscreened_plasma_energy_of_free_electrons_eV": 2.35, "polarisation_of_plasmon_and_onset": "across c", "lowest_plasmon_eV": 16.26, "interband_onset_eV": null, "reflectance_percent": {"450 nm": 51, "550 nm": 54, "633 nm": 56, "650 nm": 56}, "permittivity_at_633_nm": {"ε1": 0.59, "ε2": 24}, "interband_ε2": {"0.5 eV": 50, "0.75 eV": 41, "1 eV": 37, "1.25 eV": 33, "1.5 eV": 28, "2 eV": 23, "3 eV": 14, "5 eV": 7.7}, "colour_CIELAB": {"L*": 78, "a*": 0, "b*": 3, "C*": 3}, "sunlight_absorbed_by_an_opaque_piece_percent": 44, "daylight_through_a_10_nm_film_percent": 22, "width_of_hyperbolic_range_eV": null, "absorption_of_a_small_sphere_in_water_um2_per_um3": {"400 to 700 nm": 15, "700 to 1350 nm": 4.3}, "mean_interband_ε2_from_800_to_2500_nm": 37}, "ground_state": {"method": "r²SCAN", "program": "dft", "energy_above_hull_meV_per_atom": 27, "magnetic_order": "antiferromagnetic"}, "notes_on_the_results": {"notes": ["The free electrons' plasma energy is 2.35 eV (2.6 across c and 1.8 along c). The plasmon is given for light polarised across c, where the crystal conducts best. That polarisation's ε₁ first rises through zero at 0.33 eV, but with an ε₂ of 77 that is too damped to count as a plasmon. The lowest zero that is sharp, or has little loss, is the plasmon at 16.26 eV.", "For light polarised across c, the ε₂ of the transitions between bands is already over 1 at 0.3 eV, the lowest energy that is looked at, so no onset is given. A clear window, in which it stays under 1 just above the plasmon, is looked for only where the plasmon lies under 5 eV.", "At 633 nm, by axis, ε is 1.5 + 23i across c and −1.2 + 26i along c. Depending on the polarisation, the reflectance runs from 54 to 58%, a contrast of 5 points by the unrounded values.", "The absorption of a small sphere of it in water has no strong, clear peak between 0.5 and 5 eV, but rises to 54 μm² per μm³ by 5 eV. The sphere's plasmon needs ε₁ near −3.5 and a small ε₂.", "From 3.24 eV to 4.72 eV, ε₁ is negative for one polarisation and positive for another, and that is the widest of several such stretches. But to count as hyperbolic it has to be larger in size than ε₂ in both, and no such range is 0.05 eV wide. Within that stretch it comes nearest at 4.04 eV, where ε is −4.1 + 9.4i across c and 3.6 + 9.3i along c.", "The order of its spins splits polarisations that the structure makes alike, so its contrast between polarisations and any hyperbolic range may owe something to that order, and aren't given as values.", "The remaining notes are on the crystal's structure and ground state.", "The crystal lies 27 meV per atom above another structure of this formula, one built by analogy in space group Pm-3n.", "Another structure of this formula, one from the Materials Project in space group Cmcm, lies 13 meV per atom below the crystal.", "In its magnetic order, a distortion strains the crystal by up to 0.5% and shifts atoms by up to 0.01 Å, which is averaged out in the structure that is given."]}, "run_times": {"this_property": ["r²SCAN single point with independent-particle optics (8 atoms, 1,600 k-points, 800-point k-mesh for the optics, 124 bands, k·p interpolation between the k-points, spin-polarised): 2.6 min on 16 vCPUs (Intel Xeon)."]}}